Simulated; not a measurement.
{"formula": "Rb2HfI5Br", "space_group": "I4mm", "property": "spin–orbit splittings at the band edges", "method": {"name": "r²SCAN with spin–orbit coupling", "program": "dft", "known_error": "In our tests on 11 semiconductors with no atom heavier than tellurium, r²SCAN's split-off energies were typically 5% under the measured ones (in Carrier and Wei, arXiv:cond-mat/0403409), while its gaps are usually too narrow, and its spin splittings have had only one test against measurement (Sakano et al., arXiv:1205.3005)."}, "notes": ["The bands, and so the gap, were made self-consistent with spin–orbit coupling, with no atom moved.", "The remaining notes are on the crystal's structure and ground state.", "The gap of a halide in r²SCAN+rVV10 is typically 25 to 35% too narrow, by our tests.", "With spin–orbit coupling a gap in r²SCAN+rVV10 is usually too narrow, so it needn't be nearer the real one than the gap without."], "structure": {"cell": {"a": 8.13, "c": 11.049}, "sites": [["Rb", "4b", 0, 0.5, 0], ["Hf", "2a", 0, 0, 0.245], ["I", "2a", 0, 0, 0.5012], ["I", "8c", 0.2475, 0.2475, 0.2501], ["Br", "2a", 0, 0, 0.0115]], "relaxed_in": "r²SCAN+rVV10", "starting_structure": "a calculated one from the Alexandria database"}, "values": {"r²SCAN_gap_without_the_coupling_eV": 2.33, "r²SCAN_gap_with_the_coupling_eV": 2.07, "valence_top_at": "Γ", "conduction_bottom_at": "Γ", "valence_spin_splitting_meV": 0, "valence_spin_splitting_coefficient_α_eV_Å": 0.1, "conduction_spin_splitting_meV": 0, "conduction_spin_splitting_coefficient_α_eV_Å": "under 0.05"}, "ground_state": {"method": "r²SCAN+rVV10", "program": "dft", "energy_above_hull_meV_per_atom": 12, "magnetic_order": "none"}, "notes_on_the_results": {"notes": ["Without the coupling, the valence edge at Γ has three levels within 81 meV. With it, the second pair of levels there lies 74 meV lower than the first, and the third 350 meV lower. The closest fit to one threefold level has a split-off energy of 305 meV. That doesn't count as a value, since without the coupling another level lies 416 meV lower, and the coupling here may be strong enough to mingle the two.", "Without the coupling, the conduction edge isn't a threefold level that lies clear of the other bands, so it gets no split-off energy.", "Spins at the valence edge: the band's two branches lie within 1 meV of each other. Near Γ they part by 2αk, with a linear coefficient α of 0.10 eV Å across [0 0 1] and next to nothing along it. The two branches carry next to no spin.", "Spins at the conduction edge: the band's two branches lie within 1 meV of each other. Near Γ they have no splitting that is linear in k, or one with a coefficient under 0.05 eV Å. The fit gives about 0.024, which is too small to be resolved here."]}, "run_times": {"this_property": ["r²SCAN single point, 2 runs (9 atoms): 14 s (3×3×3 k-mesh) and 26 s (5×5×5 k-mesh) on 4 vCPUs (Intel Xeon).", "r²SCAN single point with band energies, 2 runs (9 atoms, 3×3×3 k-mesh): 28 s (bands at 21 k-points) and 31 s (bands at 30 k-points) on 4 vCPUs (Intel Xeon).", "r²SCAN+SOC single point with band energies (9 atoms, 3×3×3 k-mesh, with a search for the band edges over many further k-points): 18 s on 16 vCPUs (AMD EPYC).", "Together these used 11 vCPU-minutes."]}}